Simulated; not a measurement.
{"formula": "CdIn2GeAs4", "space_group": "I-42m", "property": "Pockels effect", "method": {"name": "r²SCAN perturbation theory for χ⁽²⁾, the Raman tensors and the Born charges, and r²SCAN+rVV10 finite displacements for the vibrations at Γ, in a clamped cell at 0 K and at low optical frequency", "program": "The DFT code, with our own scripts for combining those by Veithen, Gonze and Ghosez's formula", "known_error": "The error of these figures isn't known, since our tests against measurement counted no such run."}, "notes": ["A direction in square brackets is a lattice vector's."], "caution": "Some of these results are doubtful; see the notes after them.", "structure": {"cell": {"a": 6.022, "c": 11.698}, "sites": [["Cd", "2a", 0, 0, 0], ["In", "4d", 0, 0.5, 0.25], ["Ge", "2b", 0, 0, 0.5], ["As", "8i", 0.235, 0.235, 0.3812]], "relaxed_in": "r²SCAN+rVV10", "starting_structure": "a calculated one from the Alexandria database"}, "values": {"largest_r_pm_per_V": null, "largest_n3r_pm_per_V": null, "largest_n3r_over_the_permittivity_along_the_field_pm_per_V": null}, "ground_state": {"method": "r²SCAN+rVV10", "program": "dft", "energy_above_hull_meV_per_atom": 6, "magnetic_order": "none"}, "notes_on_the_results": {"notes": ["This run failed a check, so its figures are only in these notes, as calculated, and aren't given as values. In r²SCAN+rVV10 the gap is only 0.14 eV, which is too small for us to rely on a response of third order. In r²SCAN+rVV10 the least direct gap is only 0.14 eV, which is too small for us to rely on a response of third order. In r²SCAN+rVV10 the least direct gap is only 0.14 eV, which is too small for us to rely on the response to a field. The response to a field didn't converge with the k-points. The DFT code puts the error of ε∞ at 5.4.", "The electrons' response keeps r²SCAN's own gap, which is about 0.2 eV on its k-mesh, though a mesh can miss the band edges. The cell is clamped, as above its acoustic resonances, so the part that a piezoelectric strain adds is left out.", "r in pm/V, with its electrons' and its ions' parts in brackets, and x, y and z along a, b and c: r₆₃ = +3.59 (+5.81, −2.22), r₄₁ = +2.51 (+5.43, −2.92), and symmetry gives the rest.", "The largest coefficient for any polarisation of the light and direction of the field is 3.59 pm/V, for light polarised along [110] and a field along c. The clamped permittivity along that field is 16.4.", "Of that coefficient, taken as positive, the electrons give +5.81 pm/V and the ions −2.22. The ions' largest parts come from the vibrations at 202 cm⁻¹ (−1.55 pm/V, with its kinetic energy 68% on As, 21% on In and 11% on Cd), 258 cm⁻¹ (−0.98 pm/V, with 50% on As and 49% on Ge) and 70 cm⁻¹ (+0.34 pm/V, with 59% on Cd, 21% on As and 17% on Ge).", "The electrons' refractive index n at low frequency is 3.734 for light polarised across c and 3.862 along it. A field E changes the refractive index n by −n³rE/2.", "The product n³r reaches 187 pm/V, for light polarised at θ = 74° from z and φ = 45° from x, and a field at θ = 22° from z and φ = 45° from x. There n is 3.744 and r is 3.57 pm/V, of which the electrons give +6.06 pm/V and the ions −2.49. The ions' largest parts come from the vibrations at 202 cm⁻¹ (−1.32 pm/V, with its kinetic energy 68% on As, 21% on In and 11% on Cd) and 258 cm⁻¹ (−0.84 pm/V, with 50% on As and 49% on Ge).", "The ratio of n³r to the clamped permittivity along the field reaches 11.4 pm/V, for about the same light and field as r.", "The k-points, the basis and the real-space grids leave an error of up to about 22% of the largest entry of χ⁽²⁾ or of the Raman tensors. That is the program's own bound, whose part from the k-points was 2 to 25 times the true error in our tests.", "The remaining notes are on the crystal's structure and ground state.", "In r²SCAN+rVV10, a gap as narrow as this crystal's is often half the real one, or less."]}, "run_times": {"this_property": ["r²SCAN DFPT Raman tensors and χ⁽²⁾ with their ground state, 2 runs (8 atoms, 2,016-point non-uniform k-mesh for the field's response in a reduced basis): 64 min (4×4×4 k-mesh) and 78 min (5×5×5 k-mesh) on 32 vCPUs.", "r²SCAN+rVV10 finite-difference Γ-point phonons with their ground state (8 atoms, 200 k-points): 3.1 min on 16 vCPUs (AMD EPYC).", "r²SCAN DFPT permittivity and Born charges with their ground state, 2 runs (8 atoms): 24 min (200 k-points, 6,336-point non-uniform k-mesh for the field's response in a reduced basis) and 73 min (800 k-points) on 32 vCPUs (AMD EPYC).", "Together these used 129 vCPU-hours."]}}